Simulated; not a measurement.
{"formula": "K4B10O15(OH)4", "space_group": "C2/c", "property": "point defect", "of": {"defect": "O vacancy", "site": ["O", "8f", 0.019, 0.2063, 0.6299]}, "method": {"name": "HSE06 supercell at one k-point, with the atoms held where r²SCAN left them after a search in PBEsol, and corrected for its size", "program": "VASP 6.6.1, with our DFT code for the band gap and the permittivities, and pydefect 0.10.1 for the correction", "known_error": "Seven anion vacancies' levels were 0.5 eV from measured ones on average."}, "notes": ["Only the nearest neighbours are listed, so longer bonds may be left out.", "The remaining notes are on the crystal's structure and ground state.", "The gap in r²SCAN is typically 20 to 30% too narrow, by our tests."], "caution": "Some of these results are doubtful; see the notes after them.", "structure": {"cell": {"a": 18.021, "b": 6.852, "c": 13.239, "beta": 95.19}, "sites": [["K", "8f", 0.0611, 0.1333, 0.4326], ["K", "8f", 0.2162, 0.3907, 0.347], ["H", "8f", 0.0625, 0.3428, 0.2239], ["H", "8f", 0.1684, 0.0912, 0.8451], ["B", "8f", 0.036, 0.34, 0.83], ["B", "8f", 0.0828, 0.1569, 0.6879], ["B", "8f", 0.109, 0.3909, 0.9977], ["B", "8f", 0.1303, 0.1645, 0.1453], ["B", "8f", 0.2259, 0.4038, 0.0993], ["O", "4e", 0, 0.5392, 0.25], ["O", "8f", 0.019, 0.2063, 0.6299], ["O", "8f", 0.0731, 0.4598, 0.9104], ["O", "8f", 0.0887, 0.2327, 0.0495], ["O", "8f", 0.0939, 0.2267, 0.233], ["O", "8f", 0.0957, 0.2191, 0.7866], ["O", "8f", 0.136, 0.0474, 0.6455], ["O", "8f", 0.1739, 0.4949, 0.0317], ["O", "8f", 0.2049, 0.0123, 0.8883], ["O", "8f", 0.2089, 0.2414, 0.1503]], "relaxed_in": "r²SCAN", "starting_structure": "a measured one from the Crystallography Open Database"}, "values": {"host_band_gap_eV": 7.01, "stable_charges": [2, 0], "further_charges_may_be_stable": true, "transition_levels": [{"charges": "+2/0", "above_valence_band_eV": 3.91, "below_conduction_band_eV": 3.1}]}, "ground_state": {"method": "r²SCAN", "program": "our DFT code", "energy_above_hull_meV_per_atom": 0, "magnetic_order": "none"}, "notes_on_the_results": {"notes": ["Charges from +2 to 0 were calculated, in a supercell of 148 atoms whose images lie 9.6 Å apart. There, at one mean-value k-point, away from Γ, VASP relaxed ten defect structures with PBEsol, and then, with r²SCAN, the best at each charge that the defect held. A relaxation stops, often at its first step in the second functional, once it is predicted to gain under 4 meV more in the first or 8 meV in the second, and that gain is counted. One that runs out of steps may have up to 50 meV left. The size correction (after Kumagai and Oba) uses a static permittivity of 4.8 to 5.6 by axis. Of two sites it is on the one that is lowest at a charge of +2, by 1.16 eV in PBEsol. Its other charges were started only there, and on another site its levels may differ. Of the ten sites that O has, only three were calculated.", "VASP then ran HSE06 on three of the defect's structures and on the perfect cell, with the atoms held. Those are the states that were stable in r²SCAN or might become so, and the hybrid hasn't tested any other charge. The valence-band top is the perfect cell's highest level, moved by r²SCAN's step from its k-point to the true top, and the gap of 7.0 eV is HSE06's by our DFT code.", "As the Fermi level rises through the gap, the defect's charge goes from +2 to 0. (+2/0) lies 3.91 eV above the valence-band top and 3.10 eV below the conduction-band bottom. It takes more than one electron at once (negative U), and there the charge +1 lies 0.98 eV higher. No negative state was found to be stable in the gap.", "Counting from the valence-band top, the study from r²SCAN's energies, in the same gap, has (+2/0) at 3.82 eV.", "At a charge of +2, one B atom nearby moves 1.1 Å away from the site, and then has 3 O at 1.34 to 1.41 Å. At a charge of 0, its 2 nearest B (at first 1.37 to 1.48 Å away) move about 0.25 Å inwards.", "It didn't settle on every site, so a lower one may have been missed. No run was made at a negative charge, since the search stops where PBEsol shows no level of the defect's own for more electrons, so such a state isn't ruled out.", "HSE06 often makes so wide a gap too narrow, by a few tenths of an eV or, in the widest, by over 2 eV, so levels may lie further from one edge or both than is given, and one just inside the true gap may be missed."]}, "run_times": {"this_property": ["Our DFT code, r²SCAN single point (74 atoms, 15 k-points): 25 s on 16 vCPUs (Intel Xeon).", "Our DFT code, HSE06 single point with band energies (74 atoms, 9 k-points, bands at 1 k-point): 3.9 min on 32 vCPUs (Intel Xeon).", "Our DFT code, r²SCAN single point with band energies (74 atoms, 30 k-points, bands at 4 k-points): 21 s on 16 vCPUs (Intel Xeon).", "Our DFT code, r²SCAN DFPT Γ-point phonons, permittivity and Born charges with their ground state (74 atoms, 15 k-points, further k-points of its own for the field's response): 6.8 min on 16 vCPUs (Intel Xeon).", "pydefect, finite-size charge corrections, 9 runs: 2 to 4 s each on 4 vCPUs (AMD EPYC), summing to 29 s.", "Its runs, timed or not, include those on the perfect crystal, and the semilocal search for the defect's structures."]}}